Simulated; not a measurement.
{"material": "amorphous SiO₂/largely crystalline HfO₂ with an oxide layer of 75% Ca and 25% V", "family": "dipole layers between amorphous silica and largely crystalline hafnia", "design": {"dopant": "Ca", "codopant": "V", "share": 25}, "added_cations_1e14_per_cm2": {"Ca": 5.44, "V": 1.81}, "method": "Learned potentials made this structure. NEP89 quenched the two films, and PET-MAD relaxed them, and then, with every mass set to 25 u, melted the middle of the stack at 5000 K, held it at 3200 K for 4.5 ps, cooled it to 1400 K in 9 ps and then to 100 K, and relaxed it. r²SCAN at 500 eV (PAW, Γ point, dipole correction) then relaxed it for up to 12 steps, towards 0.12 eV/Å. Atoms tagged 0 stayed where the potentials put them, and those tagged 2 moved as one body. The undoped stacks' and crystalline oxides' values were calculated beforehand in the DFT code, with the same PAW files. A threshold shift is the vacuum step of a blank, which is the same stack with a layer of HfO₂, less this stack's.", "check_against_measurements": "This method missed its check: for six elements, differences between mean shifts were 0.32 V off, where 0.25 was allowed and predicting no change gives 0.44. That supports a large change's direction, and not its size. The other quantities are unchecked. No measured shift was compared for Ca. No measured shift was compared for V.", "limits": "There is no silicon channel, gate metal or fixed charge, and the layer was put at the interface by hand. The potentials have no explicit long-range electrostatics. PET-MAD's energies favour large dipoles more than r²SCAN's do, so it probably exaggerates differences between layers. The slab's free faces can set its gap. The melt's height is fixed by an assumed volume for each oxide, which the added thickness mostly repeats.", "note": "This is one small glass. Its step scatters from glass to glass by 0.6 to 1.2 V, depending on the layer, so only the mean of many is a prediction. A state's shares are as the DFT code divides it among the atoms, and another division would give other shares.", "zero_of_the_shifts": "The blank only adds HfO₂ to HfO₂, which should shift nothing, yet its vacuum step lies 0.26 ± 0.05 V from that of the stack with no layer, for an unknown cause. So the zero of these shifts is unsure by about that much, and those from the blank were mostly more negative than the measured ones.", "threshold_shift_of_all_cells_V": {"mean": -0.585, "standard_error": 0.078, "cells": 127, "mean_from_the_stack_with_no_layer": -0.326}, "r2SCAN": {"vacuum_step_hafnia_less_silica_eV": -1.377, "slab_gap_eV": 2.512, "highest_filled_state_shares": {"O": 0.94, "Si": 0.05, "Hf": 0.0, "Ca": 0.01, "V": 0.0}, "lowest_empty_state_shares": {"O": 0.27, "Si": 0.0, "Hf": 0.05, "Ca": 0.01, "V": 0.67}, "threshold_shift_V": -0.448, "largest_force_left_eV_per_angstrom": 0.104, "dopants": {"Ca": {"effective_coordination_number": 4.59, "oxygen_bond_angstrom": 2.323, "share_of_its_oxygens_on_Si": 0.56, "share_of_its_oxygens_on_Hf": 0.48}, "V": {"effective_coordination_number": 3.72, "oxygen_bond_angstrom": 1.71, "share_of_its_oxygens_on_Si": 0.11, "share_of_its_oxygens_on_Hf": 0.56}}, "Si_O_Si_bridges": 42, "oxygens_on_one_Si": 12, "O_O_bonds": 0}, "structure_from_the_learned_potentials": {"cell_angstrom": [10.5, 10.5, 29.0], "elements": "O Si O O O O O O Si Si O O O Si O O O Si O O Si O O O Si Si O Si Si Si Si O O O O O O Si Si O Si O Si O O O O O Si Si O O O Si O O O Si O O Si O Si O O Si Si O O O O O Hf O O O Hf O O O O O O O O O Hf O Hf O O O O O O O Hf O O O O O Hf O Hf O O O Hf O Hf Hf Hf O O O Hf O Hf Hf O O O Hf Hf O Hf O Hf O O Hf O O O Hf O Hf Hf Hf O Hf O O O O Ca O V O Ca O Ca Ca O O Ca O Ca V O O O", "tags": "1100001100011111010100011011000110001000100101011100010010010101011010002121112222112222121221221112211112122222121211112112212221221111121221111111111111111111111", "positions_angstrom": [[1.62, 4.436, 11.843], [0.736, 1.212, 9.412], [7.84, 9.416, 5.817], [8.157, 5.403, 7.606], [1.144, 0.239, 6.064], [3.814, 4.537, 5.804], [7.355, 8.205, 9.985], [7.225, 0.618, 9.609], [5.002, 1.686, 6.34], [2.759, 5.348, 6.767], [5.724, 2.92, 5.594], [6.868, 2.822, 12.706], [5.319, 9.717, 10.699], [4.698, 10.069, 12.175], [10.109, 3.242, 12.863], [3.618, 6.168, 12.346], [7.448, 3.324, 9.115], [0.851, 3.004, 11.841], [1.737, 1.59, 8.186], [4.764, 1.184, 12.544], [8.158, 5.497, 5.979], [0.932, 2.723, 5.866], [3.029, 6.828, 6.186], [8.824, 5.482, 9.921], [8.634, 7.19, 10.474], [9.995, 9.21, 8.87], [9.883, 8.236, 10.16], [3.192, 10.392, 17.163], [6.322, 9.556, 6.383], [4.019, 7.942, 6.801], [8.679, 4.283, 8.657], [5.142, 5.589, 10.189], [8.751, 6.923, 12.032], [1.177, 5.092, 6.666], [6.14, 9.698, 8.001], [0.122, 8.522, 5.821], [1.324, 2.49, 15.476], [4.744, 5.787, 8.663], [5.435, 4.437, 6.048], [9.903, 0.354, 8.919], [4.942, 5.354, 11.815], [5.652, 0.36, 5.723], [0.051, 3.935, 6.444], [6.231, 5.756, 12.589], [9.838, 3.474, 7.838], [5.481, 2.341, 10.372], [8.956, 8.503, 7.857], [1.536, 0.193, 10.376], [1.648, 0.102, 11.99], [6.45, 2.003, 9.156], [4.578, 7.365, 8.238], [5.369, 8.294, 5.969], [9.338, 4.465, 5.49], [2.279, 5.422, 12.99], [8.583, 6.984, 5.579], [2.973, 9.179, 6.711], [0.365, 2.525, 10.346], [1.333, 9.26, 6.668], [5.412, 1.902, 7.885], [2.531, 10.488, 15.65], [9.041, 8.372, 6.235], [3.068, 9.826, 12.273], [1.845, 1.586, 6.566], [0.477, 9.959, 12.792], [5.596, 4.886, 7.61], [5.48, 2.542, 11.959], [6.536, 9.595, 9.592], [3.397, 1.702, 6.157], [1.515, 6.724, 13.518], [3.217, 5.222, 8.35], [0.969, 8.95, 8.224], [6.674, 5.241, 5.349], [6.478, 7.706, 23.224], [5.141, 2.969, 14.786], [10.434, 5.967, 23.598], [4.231, 5.672, 19.839], [4.586, 7.333, 17.719], [8.706, 5.772, 20.017], [2.376, 9.463, 23.645], [5.181, 9.455, 23.594], [2.695, 4.208, 21.821], [10.475, 4.219, 21.634], [6.692, 3.473, 19.168], [0.288, 5.054, 15.581], [2.377, 5.958, 23.639], [7.951, 0.709, 21.833], [6.477, 0.706, 23.221], [7.623, 9.46, 23.651], [10.309, 4.4, 19.447], [10.482, 0.71, 21.637], [8.75, 7.352, 15.33], [10.427, 2.47, 23.588], [2.701, 0.708, 21.83], [3.783, 3.632, 17.489], [5.232, 7.7, 21.636], [7.953, 7.713, 21.84], [0.72, 0.956, 19.681], [4.463, 3.795, 12.107], [9.348, 2.484, 19.911], [5.224, 4.205, 21.628], [2.371, 2.462, 23.64], [1.293, 4.217, 17.996], [8.429, 2.29, 17.968], [1.317, 9.502, 19.838], [2.898, 4.133, 19.309], [10.483, 7.724, 21.645], [4.097, 2.574, 19.847], [7.947, 4.214, 21.828], [3.815, 5.957, 22.111], [7.618, 2.46, 23.639], [9.065, 5.963, 22.124], [1.227, 4.212, 23.218], [2.17, 4.668, 16.243], [5.23, 0.702, 21.633], [6.924, 0.981, 18.653], [5.18, 5.951, 23.59], [0.297, 7.876, 19.635], [10.336, 9.533, 15.636], [7.348, 9.599, 18.963], [10.028, 3.44, 14.887], [5.176, 2.458, 23.587], [6.804, 2.877, 16.715], [9.044, 9.178, 19.986], [1.233, 7.713, 23.228], [1.228, 0.712, 23.222], [3.297, 8.93, 17.773], [3.816, 9.459, 22.116], [7.623, 5.956, 23.649], [9.061, 2.463, 22.114], [5.774, 8.564, 18.969], [10.433, 9.471, 23.608], [3.811, 2.459, 22.11], [9.107, 4.155, 17.813], [9.972, 0.75, 18.115], [9.382, 1.931, 16.073], [0.628, 0.805, 16.365], [1.433, 2.799, 19.978], [6.473, 4.207, 23.216], [5.247, 2.352, 18.139], [9.069, 9.463, 22.128], [2.702, 7.711, 21.833], [6.469, 5.221, 19.843], [6.259, 6.024, 18.081], [1.096, 6.02, 19.766], [1.799, 1.758, 12.407], [8.083, 4.059, 14.697], [3.655, 7.803, 14.194], [2.023, 0.807, 17.939], [6.758, 2.689, 14.777], [5.257, 9.236, 13.41], [8.115, 4.743, 12.363], [7.846, 9.289, 17.035], [10.207, 7.996, 13.352], [7.765, 5.446, 16.506], [3.058, 6.266, 16.856], [5.186, 7.805, 15.954], [3.201, 2.048, 14.244], [7.094, 1.087, 14.697], [6.108, 9.742, 15.458], [9.276, 8.458, 16.444], [2.718, 4.469, 14.246], [10.001, 7.657, 17.75], [4.629, 0.669, 17.113]]}, "structure_after_r2SCAN": {"cell_angstrom": [10.5, 10.5, 29.0], "elements": "O Si O O O O O O Si Si O O O Si O O O Si O O Si O O O Si Si O Si Si Si Si O O O O O O Si Si O Si O Si O O O O O Si Si O O O Si O O O Si O O Si O Si O O Si Si O O O O O Hf O O O Hf O O O O O O O O O Hf O Hf O O O O O O O Hf O O O O O Hf O Hf O O O Hf O Hf Hf Hf O O O Hf O Hf Hf O O O Hf Hf O Hf O Hf O O Hf O O O Hf O Hf Hf Hf O Hf O O O O Ca O V O Ca O Ca Ca O O Ca O Ca V O O O", "tags": "1100001100011111010100011011000110001000100101011100010010010101011010002121112222112222121221221112211112122222121211112112212221221111121221111111111111111111111", "positions_angstrom": [[1.563, 4.446, 11.748], [0.726, 1.214, 9.395], [7.84, 9.416, 5.817], [8.157, 5.403, 7.606], [1.144, 0.239, 6.064], [3.814, 4.537, 5.804], [7.349, 8.207, 9.972], [7.219, 0.615, 9.618], [5.002, 1.686, 6.34], [2.759, 5.348, 6.767], [5.724, 2.92, 5.594], [6.83, 2.797, 12.634], [5.295, 9.699, 10.678], [4.647, 10.043, 12.143], [10.064, 3.224, 12.789], [3.574, 6.147, 12.292], [7.448, 3.324, 9.115], [0.82, 3.006, 11.787], [1.737, 1.59, 8.186], [4.726, 1.157, 12.5], [8.158, 5.497, 5.979], [0.932, 2.723, 5.866], [3.029, 6.828, 6.186], [8.823, 5.489, 9.908], [8.624, 7.188, 10.458], [9.995, 9.21, 8.87], [9.879, 8.235, 10.16], [3.1, 10.293, 17.027], [6.322, 9.556, 6.383], [4.019, 7.942, 6.801], [8.679, 4.283, 8.657], [5.164, 5.592, 10.184], [8.71, 6.922, 12.015], [1.177, 5.092, 6.666], [6.14, 9.698, 8.001], [0.122, 8.522, 5.821], [1.246, 2.413, 15.405], [4.744, 5.787, 8.663], [5.435, 4.437, 6.048], [9.903, 0.354, 8.919], [4.908, 5.334, 11.798], [5.652, 0.36, 5.723], [0.051, 3.935, 6.444], [6.167, 5.719, 12.63], [9.838, 3.474, 7.838], [5.444, 2.328, 10.332], [8.956, 8.503, 7.857], [1.52, 0.187, 10.346], [1.614, 0.115, 11.958], [6.449, 2.0, 9.151], [4.578, 7.365, 8.238], [5.369, 8.294, 5.969], [9.338, 4.465, 5.49], [2.229, 5.396, 12.915], [8.583, 6.984, 5.579], [2.973, 9.179, 6.711], [0.334, 2.525, 10.301], [1.333, 9.26, 6.668], [5.412, 1.902, 7.885], [2.428, 10.375, 15.523], [9.041, 8.372, 6.235], [3.019, 9.825, 12.23], [1.845, 1.586, 6.566], [0.428, 9.996, 12.756], [5.596, 4.886, 7.61], [5.426, 2.52, 11.915], [6.525, 9.594, 9.591], [3.397, 1.702, 6.157], [1.474, 6.696, 13.464], [3.217, 5.222, 8.35], [0.969, 8.95, 8.224], [6.674, 5.241, 5.349], [6.36, 7.567, 23.085], [5.082, 2.929, 14.666], [10.317, 5.828, 23.459], [4.118, 5.549, 19.711], [4.526, 7.228, 17.621], [8.588, 5.624, 19.887], [2.259, 9.324, 23.506], [5.064, 9.316, 23.455], [2.577, 4.069, 21.682], [10.358, 4.08, 21.495], [6.593, 3.345, 19.045], [0.211, 4.985, 15.462], [2.259, 5.819, 23.5], [7.833, 0.57, 21.694], [6.359, 0.567, 23.082], [7.505, 9.321, 23.512], [10.215, 4.273, 19.313], [10.364, 0.571, 21.498], [8.663, 7.236, 15.209], [10.309, 2.332, 23.449], [2.583, 0.569, 21.691], [3.701, 3.543, 17.354], [5.114, 7.561, 21.497], [7.836, 7.574, 21.701], [0.628, 0.82, 19.55], [4.415, 3.777, 12.046], [9.232, 2.35, 19.776], [5.106, 4.066, 21.489], [2.253, 2.323, 23.501], [1.221, 4.154, 17.872], [8.344, 2.167, 17.834], [1.244, 9.368, 19.703], [2.8, 4.007, 19.183], [10.366, 7.585, 21.506], [3.993, 2.435, 19.7], [7.83, 4.075, 21.689], [3.697, 5.818, 21.972], [7.5, 2.321, 23.5], [8.948, 5.824, 21.985], [1.109, 4.073, 23.078], [2.087, 4.612, 16.128], [5.112, 0.563, 21.494], [6.819, 0.863, 18.477], [5.062, 5.812, 23.451], [0.218, 7.75, 19.509], [10.26, 9.396, 15.523], [7.276, 9.503, 18.85], [9.959, 3.356, 14.807], [5.058, 2.319, 23.448], [6.724, 2.793, 16.595], [8.969, 9.051, 19.855], [1.115, 7.574, 23.089], [1.11, 0.573, 23.083], [3.253, 8.841, 17.648], [3.699, 9.32, 21.977], [7.505, 5.817, 23.51], [8.943, 2.324, 21.975], [5.715, 8.47, 18.858], [10.315, 9.332, 23.47], [3.694, 2.32, 21.971], [9.035, 4.02, 17.668], [9.883, 0.621, 17.984], [9.292, 1.804, 15.939], [0.531, 0.693, 16.233], [1.312, 2.678, 19.824], [6.355, 4.068, 23.077], [5.149, 2.252, 18.003], [8.952, 9.324, 21.989], [2.584, 7.572, 21.694], [6.372, 5.078, 19.747], [6.171, 5.903, 18.0], [0.98, 5.895, 19.67], [1.776, 1.772, 12.356], [8.025, 3.982, 14.624], [3.623, 7.708, 14.181], [1.933, 0.691, 17.815], [6.693, 2.612, 14.674], [5.179, 9.189, 13.376], [8.074, 4.75, 12.341], [7.792, 9.16, 16.937], [10.189, 8.008, 13.3], [7.662, 5.354, 16.412], [3.003, 6.214, 16.68], [5.192, 7.698, 15.888], [3.15, 1.961, 14.219], [6.996, 1.004, 14.58], [6.051, 9.672, 15.394], [9.207, 8.314, 16.336], [2.653, 4.4, 14.141], [9.924, 7.478, 17.626], [4.524, 0.593, 16.935]]}, "run_times": ["melt and quench of 2 cells with the learned potential PET-MAD, 64 runs (163 atoms): 2,409 to 5,309 s each on 4 vCPUs (AMD EPYC, Intel Xeon).", "r²SCAN relaxation, 127 runs (163 atoms): 123 to 1,104 s each on 16 vCPUs (AMD EPYC, Intel Xeon).", "HSE06 single point, 4 runs (163 atoms): 705 to 958 s each on 16 vCPUs (AMD EPYC, Intel Xeon)."]}